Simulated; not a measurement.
{"series": "Core levels after adsorption of BH3 on the close-packed faces of bare metals", "what_changes": "the metal", "about": "These values are gathered from the members' own records, and the series may have further members that aren't given here. A pair of members is compared in the methods that have both. The methods disagree on it if two put it in opposite orders, each by more than any stated margin, and it's otherwise too close to tell if one is within that margin. Signs are counted likewise. A percentage is null where the mean size is within the margin. Agreement between methods doesn't show that they're right.", "quantities": [{"quantity": "B 1s binding energy from the Fermi level, in eV", "methods_and_checks": ["Plane-wave PAW DFT in VASP 6.6.1, as the difference of total energies with and without a core hole, corrected on a surface for the hole's periodic images. Each functional takes the same structure, which r²SCAN+rVV10 in our DFT code relaxed, mostly from a learned potential's proposal. Each element's binding energies are tied to one measured line, so the functionals' agreement on their size shows little, and it's their changes between members that test them. The runs have a frozen core, and on our test molecules r²SCAN's 2p shifts of Al, Si, P and S were on average 6 to 7% larger than all-electron PySCF's, by up to 0.6 eV, and some metals' were off by as large a share or more. A small shift whose initial- and final-state parts nearly cancel can be off by a larger one. A member with unlike atoms of an element gives the sort that its note names. Unless the quantity names an element, that atom can be of another element from one member to the next, as the one that binds comes first. Outside metals each face has its own zero, its vacuum level, so a change of binding energy between faces includes that of their potentials, and spectra wouldn't show it as it stands. Members can differ in their site and coverage, and their own records have the known errors."], "members": [{"member": "bare Cu(111)", "note": "1s of B in BH3, bonded to 3 H, and to 3 Cu of the surface; its sort is unchecked against measurements", "r²SCAN": 187.78, "RPBE": 188.21, "PBEsol": 188.11}, {"member": "bare Mo(110)", "note": "1s of B in BH3, bonded to 3 H, and to 3 Mo of the surface; its sort is unchecked against measurements", "r²SCAN": 188.33, "RPBE": 188.73, "PBEsol": 188.63}, {"member": "bare Ru(0001)", "note": "1s of B in BH3, bonded to 3 H, and to 3 Ru of the surface; its sort is unchecked against measurements", "r²SCAN": 188.77, "RPBE": 189.13, "PBEsol": 189.02}, {"member": "bare Rh(111)", "note": "1s of B in BH3, bonded to 3 H, and to 3 Rh of the surface; its sort is unchecked against measurements", "r²SCAN": 188.83, "RPBE": 189.19, "PBEsol": 189.08}, {"member": "bare Ir(111)", "note": "1s of B in BH3, bonded to 3 H, and to 3 Ir of the surface; its sort is unchecked against measurements", "r²SCAN": 189.09, "RPBE": 189.44, "PBEsol": 189.34}], "agreement": {"margin": 0.1, "all methods": {"on_each_member's_sign": {"agree": 5, "disagree": 0}, "on_each_pair's_order": {"agree": 9, "disagree": 0, "too_close_to_tell": 1}}, "RPBE against r²SCAN": {"on_each_member's_sign": {"agree": 5, "disagree": 0}, "on_each_pair's_order": {"agree": 9, "disagree": 0, "too_close_to_tell": 1}, "mean_difference": 0.38, "mean_absolute_difference_as_percent_of_the_mean_size": 0.2, "mean_absolute_difference_in_changes_between_members_as_percent_of_their_mean_size": 6.4}, "PBEsol against r²SCAN": {"on_each_member's_sign": {"agree": 5, "disagree": 0}, "on_each_pair's_order": {"agree": 9, "disagree": 0, "too_close_to_tell": 1}, "mean_difference": 0.276, "mean_absolute_difference_as_percent_of_the_mean_size": 0.1, "mean_absolute_difference_in_changes_between_members_as_percent_of_their_mean_size": 6.7}}}, {"quantity": "shift from free BH3's B bonded to 3 H, in eV", "methods_and_checks": ["Plane-wave PAW DFT in VASP 6.6.1, as the difference of total energies with and without a core hole, corrected on a surface for the hole's periodic images. Each functional takes the same structure, which r²SCAN+rVV10 in our DFT code relaxed, mostly from a learned potential's proposal. Each element's binding energies are tied to one measured line, so the functionals' agreement on their size shows little, and it's their changes between members that test them. The runs have a frozen core, and on our test molecules r²SCAN's 2p shifts of Al, Si, P and S were on average 6 to 7% larger than all-electron PySCF's, by up to 0.6 eV, and some metals' were off by as large a share or more. A small shift whose initial- and final-state parts nearly cancel can be off by a larger one. A member with unlike atoms of an element gives the sort that its note names. Unless the quantity names an element, that atom can be of another element from one member to the next, as the one that binds comes first. Outside metals each face has its own zero, its vacuum level, so a change of binding energy between faces includes that of their potentials, and spectra wouldn't show it as it stands. Members can differ in their site and coverage, and their own records have the known errors."], "members": [{"member": "bare Cu(111)", "note": "1s of B in BH3, bonded to 3 H, and to 3 Cu of the surface; counted from free BH3's B bonded to 3 H; its sort is unchecked against measurements", "r²SCAN": -5.21, "RPBE": -5.4, "PBEsol": -5.16}, {"member": "bare Mo(110)", "note": "1s of B in BH3, bonded to 3 H, and to 3 Mo of the surface; counted from free BH3's B bonded to 3 H; its sort is unchecked against measurements", "r²SCAN": -4.87, "RPBE": -5.05, "PBEsol": -4.82}, {"member": "bare Ru(0001)", "note": "1s of B in BH3, bonded to 3 H, and to 3 Ru of the surface; counted from free BH3's B bonded to 3 H; its sort is unchecked against measurements", "r²SCAN": -4.02, "RPBE": -4.23, "PBEsol": -4.0}, {"member": "bare Rh(111)", "note": "1s of B in BH3, bonded to 3 H, and to 3 Rh of the surface; counted from free BH3's B bonded to 3 H; its sort is unchecked against measurements", "r²SCAN": -3.87, "RPBE": -4.06, "PBEsol": -3.82}, {"member": "bare Ir(111)", "note": "1s of B in BH3, bonded to 3 H, and to 3 Ir of the surface; counted from free BH3's B bonded to 3 H; its sort is unchecked against measurements", "r²SCAN": -3.19, "RPBE": -3.43, "PBEsol": -3.21}], "agreement": {"margin": 0.1, "all methods": {"on_each_member's_sign": {"agree": 5, "disagree": 0}, "on_each_pair's_order": {"agree": 10, "disagree": 0}}, "RPBE against r²SCAN": {"on_each_member's_sign": {"agree": 5, "disagree": 0}, "on_each_pair's_order": {"agree": 10, "disagree": 0}, "mean_difference": -0.202, "mean_absolute_difference_as_percent_of_the_mean_size": 4.8, "mean_absolute_difference_in_changes_between_members_as_percent_of_their_mean_size": 2.8}, "PBEsol against r²SCAN": {"on_each_member's_sign": {"agree": 5, "disagree": 0}, "on_each_pair's_order": {"agree": 10, "disagree": 0}, "mean_difference": 0.03, "mean_absolute_difference_as_percent_of_the_mean_size": 0.9, "mean_absolute_difference_in_changes_between_members_as_percent_of_their_mean_size": 3.4}}}, {"quantity": "shift from the substrate's own line, of a surface atom that the species has changed, in eV", "methods_and_checks": ["Plane-wave PAW DFT in VASP 6.6.1, as the difference of total energies with and without a core hole, corrected on a surface for the hole's periodic images. Each functional takes the same structure, which r²SCAN+rVV10 in our DFT code relaxed, mostly from a learned potential's proposal. Each element's binding energies are tied to one measured line, so the functionals' agreement on their size shows little, and it's their changes between members that test them. The runs have a frozen core, and on our test molecules r²SCAN's 2p shifts of Al, Si, P and S were on average 6 to 7% larger than all-electron PySCF's, by up to 0.6 eV, and some metals' were off by as large a share or more. A small shift whose initial- and final-state parts nearly cancel can be off by a larger one. A member with unlike atoms of an element gives the sort that its note names. Unless the quantity names an element, that atom can be of another element from one member to the next, as the one that binds comes first. Outside metals each face has its own zero, its vacuum level, so a change of binding energy between faces includes that of their potentials, and spectra wouldn't show it as it stands. Members can differ in their site and coverage, and their own records have the known errors."], "members": [{"member": "bare Cu(111)", "note": "2p3/2 of surface Cu bonded to H and 9 Cu, and to B of the species; its sort is unchecked against measurements", "r²SCAN": 0.03, "RPBE": 0.04, "PBEsol": 0.04}, {"member": "bare Mo(110)", "note": "3d5/2 of surface Mo bonded to H and 10 Mo, and to B of the species; its sort is unchecked against measurements", "r²SCAN": -0.15, "RPBE": -0.16, "PBEsol": -0.16}, {"member": "bare Ru(0001)", "note": "3d5/2 of surface Ru bonded to H and 9 Ru, and to B of the species; its sort is unchecked against measurements", "r²SCAN": -0.2, "RPBE": -0.2, "PBEsol": -0.2}, {"member": "bare Rh(111)", "note": "3d5/2 of surface Rh bonded to H and 9 Rh, and to B of the species; its sort is unchecked against measurements", "r²SCAN": -0.03, "RPBE": -0.07, "PBEsol": -0.08}, {"member": "bare Ir(111)", "note": "4f7/2 of surface Ir bonded to H and 9 Ir, and to B of the species; its sort is unchecked against measurements", "r²SCAN": -0.14, "RPBE": -0.15, "PBEsol": -0.15}], "agreement": {"margin": 0.1, "all methods": {"on_each_member's_sign": {"agree": 3, "disagree": 0, "too_close_to_tell": 2}, "on_each_pair's_order": {"agree": 4, "disagree": 0, "too_close_to_tell": 6}}, "RPBE against r²SCAN": {"on_each_member's_sign": {"agree": 3, "disagree": 0, "too_close_to_tell": 2}, "on_each_pair's_order": {"agree": 4, "disagree": 0, "too_close_to_tell": 6}, "mean_difference": -0.01, "mean_absolute_difference_as_percent_of_the_mean_size": 12.7, "mean_absolute_difference_in_changes_between_members_as_percent_of_their_mean_size": 19.0}, "PBEsol against r²SCAN": {"on_each_member's_sign": {"agree": 3, "disagree": 0, "too_close_to_tell": 2}, "on_each_pair's_order": {"agree": 4, "disagree": 0, "too_close_to_tell": 6}, "mean_difference": -0.012, "mean_absolute_difference_as_percent_of_the_mean_size": 14.5, "mean_absolute_difference_in_changes_between_members_as_percent_of_their_mean_size": 22.4}}}]}